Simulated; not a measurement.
{"formula": "NdNiGa4", "space_group": "Cmcm", "property": "orbital make-up of the electronic states", "method": {"name": "r²SCAN, with Löwdin's projections of the states", "program": "our DFT code", "known_error": "In our tests on 61 crystals, our DFT code and VASP agreed within 0.05 eV on a centre and 1 point on a share nine times in ten, but another choice of orbitals often changes a share by 10 to 60% of itself, and typically moves a centre by 0.1 eV, or by 0.3 for an early metal's d and 0.7 for a metal's p."}, "notes": ["Our DFT code projects the states on free atoms' orbitals, made orthogonal by Löwdin's method, and our own script averages over energy, so counts and shares are approximate.", "A shell's centre is the mean energy of the middle 80% of its filled states, over all its element's atoms, and its marks are the means around their 10% and 90% points. Its count includes its share of the bonds, so a formally empty shell has one too.", "Energies are from the Fermi level, and states are counted down to −12 eV, or −17 for Nd 5d, Ga 4s and Ga 4p. A shell may have gaps between its marks, so its centre is a mean and needn't be a level. Weight in a distant band can pull a mark far out, and the centre too.", "Densities of states are of both spins, and are converged to about 5%, except beside narrow peaks and in dips. Those at the Fermi level are averaged over about 0.1 eV, so beside a steep edge they take in its tail.", "The rest of the states lies in shells that aren't named, such as most elements' outer s, or in no orbital, as between the atoms. Most metals' empty p shells aren't projected on, so their neighbours' counts and shares take in part of that weight.", "The d shell of Nd is wide enough to take in part of the neighbours' states, so its weight in the filled states and at the Fermi level can be too high.", "The remaining notes are on the crystal's structure and ground state.", "Nd is calculated as trivalent, with its 4f electrons held in the core, so their moment and levels are left out. Its PAW file is pslibrary's, regenerated with an added f projector that was set by agreement with VASP."], "structure": {"cell": {"a": 4.128, "b": 15.602, "c": 6.547}, "sites": [["Nd", "4c", 0, 0.3857, 0.25], ["Ni", "4c", 0, 0.7236, 0.25], ["Ga", "4a", 0, 0, 0], ["Ga", "4c", 0, 0.5756, 0.25], ["Ga", "8f", 0, 0.1901, 0.0534]], "relaxed_in": "r²SCAN", "starting_structure": "a calculated one from the Materials Project"}, "values": {"filled_shells": {"Nd 5d": {"electrons_per_atom": 2.4, "centre_eV": -2.78, "lower_mark_eV": -7.0, "upper_mark_eV": -0.6}, "Ni 3d": {"electrons_per_atom": 8.9, "centre_eV": -2.36, "lower_mark_eV": -3.6, "upper_mark_eV": -1.3}, "Ga 4s": {"electrons_per_atom": 1.1, "centre_eV": -6.47, "lower_mark_eV": -9.7, "upper_mark_eV": -2.6}, "Ga 4p": {"electrons_per_atom": 2.0, "centre_eV": -3.51, "lower_mark_eV": -8.2, "upper_mark_eV": -0.9}}, "states_at_the_fermi_level_per_eV_per_atom": 0.32, "mean_states_per_eV_per_atom_in_ranges_from_the_fermi_level": {"−1.5 to 0 eV": 0.44, "−0.3 to 0 eV": 0.34, "0 to 0.3 eV": 0.29, "0 to 1.5 eV": 0.35}, "shares_at_the_fermi_level_percent": {"Ga 4p": 46, "Nd 5d": 22, "Ni 3d": 17, "Ga 4s": 11, "the rest": 4}, "states_at_the_fermi_level_per_eV_per_atom_of_its_element": {"Nd 5d": 0.43, "Ni 3d": 0.33, "Ga 4s": 0.052, "Ga 4p": 0.22}}, "ground_state": {"method": "r²SCAN", "program": "our DFT code", "energy_above_hull_meV_per_atom": 30, "magnetic_order_without_4f_moments": "none"}, "notes_on_the_results": {"notes": ["Within 1.5 eV of the Fermi level the density of states, per eV and atom and averaged over about 0.1 eV, is highest (0.85) at the lower end of that range. Within 1.5 eV of the Fermi level it is lowest (0.28) at +0.20 eV."]}, "run_times": {"this_property": ["Our DFT code, r²SCAN single point with density of states (12 atoms, 486 k-points, 2,890-point k-mesh for the density of states): 58 s on 16 vCPUs (AMD EPYC)."]}}